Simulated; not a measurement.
{"formula": "La8RuRh2Pd", "space_group": "P2/m", "property": "Mössbauer parameters", "of": {"nucleus": "99Ru"}, "method": {"name": "r²SCAN", "program": "dft", "known_error": "In our tests its isomer shifts missed 11 measured ones by 0.06 mm/s on average, of a range of 1.9."}, "notes": ["The parameters are for atoms at rest. Velocities are for the γ ray of 89.4 keV. The coupling is eQVzz, for the excited level's tabulated quadrupole moment Q of +231 mb (Stone, IAEA, INDC(NDS)-0833, 2021).", "The isomer shift is against Ru metal, from the density at the nucleus by a straight line that is fitted to the measured shifts of 11 sites. Four of those are complex ions, which we calculated in salts of our own choice. We haven't compared this nucleus's calculated couplings with measured ones."], "structure": {"cell": {"a": 6.812, "b": 8.571, "c": 6.843, "beta": 90.18}, "sites": [["La", "2m", 0.2743, 0, 0.6712], ["La", "2n", 0.2828, 0.5, 0.6608], ["La", "4o", 0.2247, 0.2392, 0.1677], ["Ru", "1a", 0, 0, 0], ["Rh", "2l", 0.5, 0.2503, 0.5], ["Pd", "1b", 0, 0.5, 0]], "relaxed_in": "r²SCAN", "starting_structure": "a calculated one from the Alexandria database"}, "values": {"sites": {"Ru": {"isomer_shift_mm_per_s": 0.44, "quadrupole_coupling_mm_per_s": -0.39, "Vzz_1e21_V_per_m2": -5.03, "asymmetry": 0.42, "Vzz_axis": "towards a neighbouring La"}}}, "ground_state": {"method": "r²SCAN", "program": "dft", "energy_above_hull_meV_per_atom": 53, "magnetic_order": "none"}, "notes_on_the_results": {"notes": ["By Löwdin's projections, Ru's d orbitals hold 7.55 electrons, and dxy + dx²−y² − (dxz + dyz)/2 − dz² is +0.02, with z along the axis of Vzz. These counts move charge from anions to cations, so they compare only between sites with like neighbours, and to about 0.03 electron. A positive imbalance makes Vzz more positive, but uneven p orbitals, which aren't counted, often outweigh it."]}, "run_times": {"this_property": ["r²SCAN single point with electric field gradients, 2 runs (12 atoms): 16 s (200 k-points) and 24 s (490 k-points) on 16 vCPUs (AMD EPYC).", "r²SCAN single point (12 atoms, 200 k-points): 24 s on 16 vCPUs (AMD EPYC).", "Together these used 17 vCPU-minutes."]}}